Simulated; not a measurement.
{"subject": "Diffusion of one Zr adatom on bare β-Si₃N₄(0001)", "series": ["Adatoms on bare β-Si₃N₄(0001), in which the adatom changes", "Zr adatoms on bare faces of compounds and semiconductors, in which the substrate changes"], "substrate": "The cell has H₁₈N₆₀Si₄₅ and one adatom, in 13.16 × 13.16 Å at 120°, and is 22.8 Å high. The slab was cut from the bulk crystal, with five atomic planes. Its lowest layers are held at the bulk's places, and their cut bonds are capped with H. Its top was annealed with the learned potential PET-MAD-S 1.6, and r²SCAN+rVV10 then chose among several forms. Its lattice constants are r²SCAN+rVV10's. This is the cleaved face, whose threefold Si and twofold N atoms have states in the gap. The crystal's own narrow channels run straight through the slab, to its held back. So a structure in which the slab's atoms have moved far can count some of that gain as binding. The clean slab was relaxed in each semilocal method, also from one random shake, which found nothing lower by over 0.02 eV.", "method": {"r²SCAN+rVV10": "Plane-wave PAW in the DFT code, with a cutoff of 510 eV (the middle of a smooth one), 2 × 2 k-points centred on Γ, Gaussian smearing of 0.01 eV extrapolated to zero, and a dipole correction. Spin is collinear, with a free moment. Each site and saddle is converged to 0.03 eV/Å on DFT's own forces, and each saddle's DFT curvature along its path is negative or nearly zero, unless a doubt says otherwise. Forces had an SCF tolerance of 1e-6 eV an atom, which is looser than the default. Each energy had the default, and the program's search for lower electronic states.", "rev-vdW-DF2": "Converged in the same way in the same cell, with a cutoff of 510 eV. Its points began at r²SCAN+rVV10's, and it had no search of its own for other sites or paths.", "PBEsol": "Converged in the same way in the same cell, with a cutoff of 510 eV. Its points began at r²SCAN+rVV10's, and it had no search of its own for other sites or paths.", "HSE06+D3(BJ)": "Single points on r²SCAN+rVV10's structures, at 510 eV, with the search for lower electronic states. D3 has its published weights, under which its coefficients can jump along a path, so the barriers are HSE06's without it. Only each route's highest saddle was repeated.", "search": "The learned potential PET-MAD-S v1.6.0, corrected to this case's 172 r²SCAN+rVV10 points, proposed the structures. From 17 unlike places it found 14 sites and traced 37 paths between sites. Exchange with the surface's atoms isn't covered. Every energy here is DFT's, but which sites a saddle joins, and the stability of each point in other directions, rest on that corrected potential. Routes that stop at a minimum beneath the surface weren't sought.", "left_out": "The energies have no zero-point or thermal part, and no spin–orbit coupling. The cell is neutral, and the surface has no defects but those named."}, "known_errors": ["Against 87 measured barriers on flat faces, mostly of metals, r²SCAN+rVV10's median error is 26% (0.08 eV), more often too high than too low, which misses our mark of 20%. Between cases that share an adatom or a substrate and differ by over 0.1 eV, it has the right order in 169 of 186 pairs, with a mean error of 47% of the mean difference. The measurements have errors too, and those of different laboratories sometimes differ severalfold. Only 9 of them aren't on metals (Ge(001), Si(001), TiO2(110), graphene), and there the median error is 31% (0.09 eV), or 26% in PBEsol.", "Against 26 measured adsorption energies of metal atoms, nearly all on metals, r²SCAN+rVV10's median error is 26% (0.53 eV; always guessing the measured median gives 15%), and it binds too strongly in 21. That misses our mark of 10%.", "A harder search from other starts, begun on another potential, was made for 19 random cases of this sort (4 slower ones, on the less symmetric faces above all, had not ended, and may do worse). It changed 1 of 18 barriers by over 0.03 eV (+0.12 eV), and 3 more had a value in only one of the searches. Rearranged structures are only met by chance, and it met one over 0.1 eV below the usual search's lowest in 4 of those cases. In one its lowest site was 0.1 eV (3%) lower.", "Thicker or wider slabs of this sort weren't tried with an adatom."], "meanings": "An adsorption energy is from the clean slab and the free atom, and is negative where the atom binds. A barrier for hopping is the highest saddle on the lowest route that was found from the adatom's lowest site to a copy of it, less that site's energy. A structure counts as rearranged, and not as a site, if an atom of the slab has left its place, or if the adatom lies over 2 Å below where it would touch the slab from above (by covalent radii).", "doubts": ["Some of these results are doubtful; see the notes after them."], "energies_eV": {"barrier for hopping, in the easiest direction": {"r²SCAN+rVV10": 2.876, "rev-vdW-DF2": 2.791, "PBEsol": 3.164, "HSE06": 3.088}, "adsorption energy": {"r²SCAN+rVV10": -8.28, "rev-vdW-DF2": -8.664, "PBEsol": -9.186, "HSE06+D3(BJ)": -8.754}}, "agreement_between_methods": ["The barrier for hopping spans 0.373 eV among these 4 methods, or 13% of their mean size.", "The adsorption energy spans 0.906 eV among these 4 methods, or 10% of their mean size.", "They agree on the sign of each energy that more than one of them gives."], "rates_per_second": {"about": "At 25, 100, 250 and 400 °C, for crossing one copy of that saddle from the site that its barrier counts from, by transition-state theory with no tunnelling or recrossing. Every method takes r²SCAN+rVV10's prefactors, which treat the adatom alone, on a held slab, as a quantum harmonic oscillator. The prefactors haven't been checked against measurements, and an error of 0.1 eV in a barrier changes a rate 49-fold at 25 °C and 5.6-fold at 400 °C.", "hopping, in the easiest direction": {"prefactor": "7.2e12, 7.1e12, 7.0e12, 6.9e12 (from vibrations of 4.7, 6.0 and 8.5 THz at the site, and 4.3 and 8.2 THz across the saddle)", "r²SCAN+rVV10": "1.7e-36, 1.0e-26, 1.4e-15, 2.0e-9", "rev-vdW-DF2": "4.8e-35, 1.4e-25, 9.0e-15, 8.8e-9", "PBEsol": "2.4e-41, 1.3e-30, 2.3e-18, 1.4e-11", "HSE06": "4.6e-40, 1.4e-29, 1.2e-17, 5.3e-11", "fastest_over_slowest": "2.0e6, 1.1e5, 3.9e3, 6.2e2"}}, "routes_in_r²SCAN+rVV10": {"barrier for hopping, in the easiest direction": "Routes of this height span the whole plane. On the corrected potential one of them has 7 moves, of 0.7, 3.1, 1.0, 1.0, 3.1, 0.2 and 0.4 Å, and advances by (-6.6, -3.8) Å. A move of under 0.3 Å is the surface's own rearrangement, such as a dimer's flip."}, "sites_and_saddles_in_r²SCAN+rVV10": {"lowest site": {"nearest_neighbours_A": "1 N at 2.08, 1 N at 2.12, 1 N at 2.26, 1 Si at 2.60, 1 Si at 2.87, 1 Si at 2.90", "height_over_the_clean_slab's_outermost_atom_A": 0.37, "most_displaced_atom_of_the_slab": "Si, by 1.18 Å, with its neighbours 1 N at 1.82, 1 N at 1.86, 1 N at 1.93, 1 Si at 2.51, 1 Si at 2.87, 1 Zr at 2.90 Å", "adatom's_Bader_charge_e": 2.17, "adatom's_Hirshfeld_moment_muB": 0.0, "highest_filled_and_lowest_empty_level_at_the_sampled_k_points_from_the_vacuum_eV": {"r²SCAN+rVV10": [-4.95, -3.55], "HSE06+D3(BJ)": [-5.33, -3.22]}, "atoms_around_the_adatom_A": "Zr 0.00 0.00 0.00; N 1.67 -1.00 -0.75; N -1.34 1.58 -0.45; N -1.88 -1.01 -0.73; Si 0.74 -2.44 -0.49; Si -2.71 0.44 -0.81; Si 2.03 2.04 -0.37; N 1.63 1.38 -2.02; Si 2.35 -0.24 -2.09; N -0.09 -2.55 -2.10; Si -1.78 -2.15 -2.02; Si -1.63 2.36 -2.03; N -2.83 1.18 -2.33; N 1.84 -1.00 -3.55"}, "saddle of the hop": {"energy_over_the_lowest_site_eV": 2.876, "nearest_neighbours_A": "1 N at 1.89", "height_over_the_clean_slab's_outermost_atom_A": 1.23, "most_displaced_atom_of_the_slab": "Si, by 0.43 Å", "adatom's_Bader_charge_e": 1.47, "adatom's_Hirshfeld_moment_muB": 0.6, "highest_filled_and_lowest_empty_level_at_the_sampled_k_points_from_the_vacuum_eV": {"r²SCAN+rVV10": [-4.94, -3.72], "HSE06+D3(BJ)": [-5.24, -3.34]}, "adatom's_rough_share_of_the_motion_along_the_path": 0.84, "atoms_around_the_adatom_A": "Zr 0.00 0.00 0.00; N -0.12 -1.04 -1.57; Si -1.02 2.05 -1.46; Si -1.29 -2.36 -1.36; Si 0.33 -0.19 -3.03; N -0.40 1.36 -2.98; N 2.17 2.28 -1.42; N 2.03 -0.04 -2.93; N -2.65 2.26 -1.47; N -0.23 3.71 -1.23; N -0.20 -3.81 -1.24"}, "other site 1": {"energy_over_the_lowest_site_eV": 0.402, "nearest_neighbours_A": "1 N at 2.04, 1 N at 2.24, 1 N at 2.36, 1 Si at 2.58, 1 Si at 2.60", "height_over_the_clean_slab's_outermost_atom_A": 0.61, "most_displaced_atom_of_the_slab": "N, by 0.52 Å", "adatom's_Bader_charge_e": 2.02, "adatom's_Hirshfeld_moment_muB": 0.0, "highest_filled_and_lowest_empty_level_at_the_sampled_k_points_from_the_vacuum_eV": {"r²SCAN+rVV10": [-4.8, -3.36]}, "atoms_around_the_adatom_A": "Zr 0.00 0.00 0.00; N 1.59 -0.81 -0.99; N -0.50 1.96 -0.94; N -1.94 -1.01 -0.88; Si 0.77 -2.35 -0.75; Si 1.23 2.16 -0.76; Si -3.05 0.17 -1.16; Si 2.38 -0.06 -2.31; N 1.81 1.57 -2.35; N -0.05 -2.45 -2.34; Si -1.73 -2.11 -2.25; Si -1.44 2.46 -2.28; N -2.65 1.19 -2.41"}}, "clean_surface": {"band_edges_on_a_Γ_centred_3x3_mesh_from_the_vacuum_eV": {"r²SCAN+rVV10": [-6.19, -3.34], "HSE06+D3(BJ)": [-6.75, -3.02]}, "the_same_at_the_k_points_of_the_adatom's_runs,_which_can_miss_the_edges": {"r²SCAN+rVV10": [-6.19, -3.35], "HSE06+D3(BJ)": [-6.75, -3.03]}}, "free_atom": {"moment_muB": {"r²SCAN+rVV10": 4.0, "rev-vdW-DF2": 2.0, "PBEsol": 4.0, "HSE06+D3(BJ)": 4.0}, "note": "Each is that method's lowest state, while the real atom has 2 unpaired electrons (by ASE's table)."}, "notes_on_the_results": {"doubts": ["The search in r²SCAN+rVV10 ended with a site or path that DFT hadn't converged and that might change a barrier.", "The search in r²SCAN+rVV10 stopped at its limit of paths or time, with rival routes untraced, so a barrier may be too high, and the direction that is called the easiest is only the easiest that was found.", "In r²SCAN+rVV10 the routes are those of an earlier round of the search. The last round's corrected potential lost one of them, or put its site or top at a point that DFT hadn't converged, within 0.1 eV.", "r²SCAN+rVV10 converged on a lower saddle than the one given, which the search's last paths don't include, so it may have missed a lower route."]}, "run_times": ["r²SCAN+rVV10 relaxation of a clean slab (123 atoms): 97 s on 16 vCPUs (AMD EPYC).", "search for sites and paths on the learned potential PET-MAD-S v1.6.0 (124 atoms): 2,039 s on 16 vCPUs (Intel Xeon).", "r²SCAN+rVV10 single points that steer the search in the DFT code, 18 runs (124 atoms): 204 to 679 s each on 16 vCPUs (AMD EPYC, AMD EPYC 9755, Intel Xeon).", "search for sites and paths on the learned potential PET-MAD-S v1.6.0, corrected to the DFT points so far, 9 runs (124 atoms): 6,724 to 23,812 s each on 16 vCPUs (AMD EPYC, Intel Xeon).", "r²SCAN+rVV10 single points that steer the search in the DFT code, 17 runs (124 atoms): 13 to 25 s each on one H100.", "r²SCAN+rVV10 points that settle a minimum, and its search for lower states, in the DFT code, 4 runs (124 atoms): 39 to 102 s each on one H100.", "r²SCAN+rVV10 points that settle a saddle, and its search for lower states, in the DFT code, 10 runs (124 atoms): 68 to 332 s each on one H100.", "r²SCAN+rVV10 single point of a clean slab, with the search for lower states, in the DFT code (123 atoms): 93 s on 16 vCPUs (AMD EPYC).", "r²SCAN+rVV10 states of a free atom in the DFT code (1 atoms): 112 s on 8 vCPUs (AMD EPYC).", "r²SCAN+rVV10 single point of a clean slab, for its band edges, in the DFT code (123 atoms): 9 s on one H200.", "r²SCAN+rVV10 single points for the adatom's vibrations in the DFT code, 2 runs (124 atoms): 18 to 28 s each on one H100.", "rev-vdW-DF2 relaxation of a clean slab, 2 runs (123 atoms): 43 to 146 s each on 16 vCPUs (AMD EPYC).", "rev-vdW-DF2 single point of a clean slab, with the search for lower states, in the DFT code (123 atoms): 86 s on 16 vCPUs (AMD EPYC).", "rev-vdW-DF2 states of a free atom in the DFT code (1 atoms): 83 s on 8 vCPUs (AMD EPYC).", "rev-vdW-DF2 points that settle a minimum, and its search for lower states, in the DFT code (124 atoms): 35 s on one H100.", "rev-vdW-DF2 points that settle a saddle, and its search for lower states, in the DFT code (124 atoms): 67 s on one H100.", "PBEsol relaxation of a clean slab, 2 runs (123 atoms): 29 to 96 s each on 16 vCPUs (AMD EPYC).", "PBEsol single point of a clean slab, with the search for lower states, in the DFT code (123 atoms): 79 s on 16 vCPUs (AMD EPYC).", "PBEsol states of a free atom in the DFT code (1 atoms): 55 s on 8 vCPUs (AMD EPYC).", "PBEsol points that settle a minimum, and its search for lower states, in the DFT code (124 atoms): 30 s on one H100.", "PBEsol points that settle a saddle, and its search for lower states, in the DFT code (124 atoms): 51 s on one H100.", "HSE06+D3(BJ) single point of a clean slab, with the search for lower states, in the DFT code (123 atoms): 34 s on one H100.", "HSE06+D3(BJ) states of a free atom in the DFT code (1 atoms): 553 s on 8 vCPUs (Intel Xeon).", "HSE06+D3(BJ) single point of a clean slab, for its band edges, in the DFT code (123 atoms): 9 s on one H100.", "HSE06+D3(BJ) single points, with the search for lower states, in the DFT code (124 atoms): 79 s on one H100."]}